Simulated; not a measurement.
{"film": "amorphous InGaZnO₄", "defect": "one added H", "series": "Added H atoms in amorphous InGaZnO₄, from site to site", "method": "Plane-wave PAW DFT in our DFT code, at the one k-point (¼, ¼, ¼) and at the film's own fixed lattice. r²SCAN found the structures, with the middle of a smooth cutoff at 330 eV in the searches and then at 540 eV. HSE06, DD-PBE0 and HISS are single points at those structures, at 510 eV. DD-PBE0 has 1/ε∞ = 0.276 of exact exchange, by the film's calculated ε∞, and HISS is a double range-separated hybrid. An even number of electrons was relaxed without spin, and then tested for a lower magnetic state in r²SCAN, but in the hybrids only at saddles with a narrow gap. \"HSE06, relaxed\" is no single point, but has each structure converged again in HSE06. At each charge DFT relaxed starting structures about the site, and for a full shell that stayed there a learned potential proposed more. The lowest form at the site was taken, which needn't be the lowest in the cell. Where hops were searched, it then settled, step by step, into any lower minimum that it reaches with its electrons kept, either over less than 0.2 eV or, if that minimum is no hop away, by a way no higher than its lowest hop. Values are for the settled form unless they say otherwise. H was searched throughout one sphere, of radius 3.5 Å about an O, so its forms lie at different places. At +1 it's a hydroxyl. At −1 it was searched as H⁻ on metal, and separately as a hydroxyl beside two electrons that metals trap within 4.2 Å of the H, and a level takes the lower of those in each method unless it says otherwise. That second search mostly began by drawing two metals together as the O between them made way. It had no learned potential, hops or settling, so how fast its form arises is unknown, and charge 0 wasn't started from it. A hop moves an O or H by over 1.5 Å to another site, or changes what an H is bonded to. It keeps any trapped electrons at every minimum and saddle on its way, and in r²SCAN has a barrier back of at least 0.15 eV. Its barrier is r²SCAN's highest saddle over the start, with no zero-point energy or correction for images. Where it has several, those within 0.1 eV of that one were tested too, and some lower ones, as where its prefactor is large. Its rate adds the waiting time over any of them that lengthens the wait by a quarter or more in some method. An untested one may still be the slowest. A rate is along that one way, and counts no time in any minimum but the start. A hop's end may fall further. A single hop may be undone, so these aren't the activation energies of diffusion. Climbing-image nudged elastic bands (NEBs) ran towards the likeliest neighbouring minima. A saddle was sought at each hump, and any that converged was relaxed down both sides, until saddles, or NEBs with no hump, joined the two ends, or a few rounds had run. The lowest hops found are given, with each sort of end in turn. Rates are from harmonic transition-state theory with quantum modes and no thermal expansion, times Skodje and Truhlar's tunnelling factor for a parabolic barrier. A prefactor is one saddle's rate divided by exp(−barrier/kT), so it includes the zero-point energy, which the barrier leaves out. Every method's rate has r²SCAN's prefactor, in which any other mode within 15 cm⁻¹ of zero counts as 15. The modes are the whole cell's, at the lower cutoff. Structures and charges are r²SCAN's. In, Ga and Zn count as bonded to O within 2.65, 2.35 and 2.5 Å, and to H within 2.45, 2.2 and 2.25. A bond to O is broken or made if it passes that by 0.15 Å on both sides. Coordinates are in Å from the O, the vacant site, the H or the middle of two H.", "film's_making": "The film is modelled by 8 cubic, periodic and stoichiometric cells of 168 atoms, with no surface and no hydrogen of their own. A learned potential cooled each from a melt, at 10 K/ps from 1,900 to 700 K, at no pressure. r²SCAN relaxed the cells to zero pressure, though a cube keeps a shear stress of about 1 GPa, and aged them: it put a vacancy (neutral, and +2) or a proton at each O, or a hydride beside each metal atom, relaxed, undid that and relaxed again, and kept any form that was over 0.04 eV lower with no O–O or metal–metal bond. A wider search can still find lower ones. A sputtered or ALD film isn't made so, and its structure may differ.", "known_errors": "At 34 sites r²SCAN's search was repeated with twice the effort and another seed. Of their 50 lowest barriers, 37 stayed within 0.05 eV. The rest moved by a median of 24%, and three several-fold, mostly as the defect began in another form. At the full cutoff and with opposite finite differences, 12 hops' r²SCAN prefactors moved by 0.08 of a decade (root mean square; 20%), but the harmonic approximation itself wasn't tested. Converged again in cells eight times as large, in r²SCAN at the lower cutoff, 61 barriers moved by 0.10 eV (root mean square; 12% of their mean), and most where the defect rearranges the film widely. Nine more had saddles whose filled level lay over r²SCAN's conduction edge or within 0.3 eV of it, and at least four of those ionised. Even with their electrons kept at the defect, the nine fell by 25% on average (17% in HSE06 at those structures), and two by over 75%. At the same structures, 31 r²SCAN barriers differed in VASP by 0.05 eV (root mean square; 6%). Against the RPA at the same structures, 36 barriers of defects with H were on average 12% lower in r²SCAN, and 7 to 8% in HSE06 and DD-PBE0, while HISS's scattered by 12%. For 24 of bare vacancies, the root mean square difference was 5% in HSE06 and DD-PBE0, 10% in r²SCAN and 14% in HISS. ", "lab_check": "We found no measurement of single hops in a film, or of H⁻'s, so only H⁺'s long-range diffusion was tested. For H⁺ in crystalline In₂O₃, HSE06's diffusivity at 450 °C was 6 times the measured one, within our bar of 30 times, but its activation energy was 44% (0.21 eV) too high, which misses our bar of 25%. In amorphous InGaZnO₄, HSE06's diffusivity (a geometric mean of eight cells) was off from four measured ones by a factor of 12 (from the logarithms' root mean square), within the bar of 30, being about 12 times too low at 100 °C and 19 times too high at 400. Its activation energy was 54% (0.44 eV) over the slope through those four, which misses the bar of 25%, and the other methods' were 46 to 68% over. The search was widened after the first comparison, in which HSE06 had a factor of 14 and 61%. The four are from one study, by way of a later paper's figure, of films rich in H whose ratio we took to be 1:1:1, and don't lie on one line: deuterium's slope up to 200 °C is 0.89 eV, and H's from 300 °C is 1.29. In crystalline ZnO, where we set no bar as measured slopes disagree, HSE06's diffusivity at 300 °C was about 85 times two measured ones, which traps may lower. Models of films' anneals and transistors' drift that were built on like calculations have missed their tests against measurements.", "cell": {"atoms": "In24 Ga24 Zn24 O96", "side_Å": 12.92, "film's_density_g/cm³": 5.84}, "site": "cell 8, site 126, an O that was chosen at random, apart from its cell's others", "charges": [{"charge": "+1", "start": {"hydrogen_is": "a hydroxyl", "hydrogen": [{"nearest_O_Å": 0.972, "next_O_Å": 2.1, "between_those_O_Å": 2.76, "nearest_O's_metals": "Ga at 1.96 Å (4 O), In at 2.25 Å (6 O), In at 2.54 Å (6 O)", "Bader_charge_e": 0.6}]}, "search": "17 relaxations at neighbouring places, 24 NEBs and 31 saddles, after pooling with another search in this cell", "hops": [{"hop": "the proton moves to another O", "saddles_on_the_way": 1, "H_moves_Å": [1.57], "film's_change": {"furthest_move": "O by 0.31 Å"}, "saddle": {"its_unstable_mode_moves_most": "H", "hydrogen": [{"nearest_O_Å": 1.169, "next_O_Å": 1.3, "between_those_O_Å": 2.42, "nearest_O's_metals": "Ga at 1.89 Å (4 O), Ga at 1.90 Å (4 O), In at 2.47 Å (6 O)", "Bader_charge_e": 0.63}], "atoms_within_3.5_Å_of_the_moving_H_xyz": "H 0.00 0.00 0.00; O 0.48 -0.22 -1.04; O -0.12 -0.05 1.29; In 1.78 -1.34 0.73; Ga 1.22 1.43 -1.66; O -2.55 -0.48 -0.28; In -1.58 -1.68 1.25; O 0.25 -2.67 0.44; O 1.72 2.24 -0.10; Ga 0.46 -1.54 -2.39; Ga -0.21 1.23 2.68; O -0.33 2.04 -2.45; O 3.29 -0.17 -0.15", "imaginary_wavenumber_cm⁻¹": 873}, "end": {"hydrogen_is": "a hydroxyl", "hydrogen": [{"nearest_O_Å": 0.984, "next_O_Å": 1.99, "between_those_O_Å": 2.92, "nearest_O's_metals": "Ga at 1.91 Å (4 O), Ga at 1.95 Å (4 O), In at 2.57 Å (6 O)", "Bader_charge_e": 0.63}]}, "end_over_the_start_eV": {"r²SCAN": 0.27, "HSE06": 0.25, "DD-PBE0": 0.25, "HISS": 0.24, "HSE06, relaxed": 0.26}, "barrier_eV": {"r²SCAN": 0.5, "HSE06": 0.5, "DD-PBE0": 0.51, "HISS": 0.54, "HSE06, relaxed": 0.5}, "barrier's_range_across_methods": {"eV": 0.04, "percent_of_their_mean": 8}, "zero-point_change_eV": -0.14, "rates": {"100 °C": {"prefactor_THz": 430.0, "log10_of_the_rate_per_second": {"r²SCAN": 7.9, "HSE06": 7.9, "DD-PBE0": 7.7, "HISS": 7.4, "HSE06, relaxed": 7.8}, "range_in_decades": 0.5, "H's_rate_over_D's": 4.5}, "250 °C": {"prefactor_THz": 120.0, "log10_of_the_rate_per_second": {"r²SCAN": 9.3, "HSE06": 9.3, "DD-PBE0": 9.2, "HISS": 8.9, "HSE06, relaxed": 9.2}, "range_in_decades": 0.4, "H's_rate_over_D's": 3.0}, "400 °C": {"prefactor_THz": 61.0, "log10_of_the_rate_per_second": {"r²SCAN": 10.0, "HSE06": 10.1, "DD-PBE0": 10.0, "HISS": 9.8, "HSE06, relaxed": 10.0}, "range_in_decades": 0.3, "H's_rate_over_D's": 2.4}}}, {"hop": "the proton moves to another O", "saddles_on_the_way": 1, "H_moves_Å": [1.73], "film's_change": {"furthest_move": "O by 0.29 Å"}, "saddle": {"its_unstable_mode_moves_most": "H", "hydrogen": [{"nearest_O_Å": 1.192, "next_O_Å": 1.32, "between_those_O_Å": 2.43, "nearest_O's_metals": "Ga at 1.83 Å (4 O), In at 2.32 Å (6 O), In at 2.34 Å (5 O)", "Bader_charge_e": 0.61}], "atoms_within_3.5_Å_of_the_moving_H_xyz": "H 0.00 0.00 0.00; O -1.02 -0.32 -0.52; O 0.84 -0.09 1.02; In -0.38 -1.88 1.07; Ga -2.21 0.81 0.27; O 1.79 -0.47 -1.51; Ga 0.80 1.18 2.43; O -1.68 1.11 2.05; In 2.78 -1.23 0.31; O 1.43 -2.79 0.22; In -1.46 -1.84 -2.25; Ga 2.35 1.23 -1.98; O -1.22 -3.13 -0.54; O 0.29 2.89 1.78; O -2.23 2.59 -0.21; O 0.82 1.91 -2.75; O -2.31 -1.54 2.12", "imaginary_wavenumber_cm⁻¹": 1154}, "end": {"hydrogen_is": "a hydroxyl", "hydrogen": [{"nearest_O_Å": 0.986, "next_O_Å": 2.04, "between_those_O_Å": 2.9, "nearest_O's_metals": "Ga at 1.86 Å (4 O), In at 2.36 Å (5 O), In at 2.39 Å (6 O)", "Bader_charge_e": 0.64}]}, "end_over_the_start_eV": {"r²SCAN": 0.46, "HSE06": 0.45, "DD-PBE0": 0.45, "HISS": 0.47, "HSE06, relaxed": 0.45}, "barrier_eV": {"r²SCAN": 0.92, "HSE06": 0.94, "DD-PBE0": 0.96, "HISS": 1.05, "HSE06, relaxed": 0.95}, "barrier's_range_across_methods": {"eV": 0.13, "percent_of_their_mean": 14}, "zero-point_change_eV": -0.13, "rates": {"100 °C": {"prefactor_THz": 880.0, "log10_of_the_rate_per_second": {"r²SCAN": 2.5, "HSE06": 2.3, "DD-PBE0": 1.9, "HISS": 0.8, "HSE06, relaxed": 2.2}, "range_in_decades": 1.8, "H's_rate_over_D's": 6.3}, "250 °C": {"prefactor_THz": 180.0, "log10_of_the_rate_per_second": {"r²SCAN": 5.4, "HSE06": 5.2, "DD-PBE0": 5.0, "HISS": 4.1, "HSE06, relaxed": 5.2}, "range_in_decades": 1.3, "H's_rate_over_D's": 3.4}, "400 °C": {"prefactor_THz": 87.0, "log10_of_the_rate_per_second": {"r²SCAN": 7.1, "HSE06": 6.9, "DD-PBE0": 6.7, "HISS": 6.1, "HSE06, relaxed": 6.9}, "range_in_decades": 1.0, "H's_rate_over_D's": 2.6}}}, {"hop": "the proton moves to another O", "saddles_on_the_way": 2, "H_moves_Å": [3.63], "film's_change": {"furthest_move": "O by 0.50 Å", "bonds_broken": "1 In–O"}, "saddle": {"its_unstable_mode_moves_most": "H", "hydrogen": [{"nearest_O_Å": 1.095, "next_O_Å": 1.41, "between_those_O_Å": 2.36, "nearest_O's_metals": "Ga at 1.92 Å (4 O), Ga at 2.01 Å (5 O), In at 2.42 Å (5 O)", "Bader_charge_e": 0.61}], "atoms_within_3.5_Å_of_the_moving_H_xyz": "H 0.00 0.00 0.00; O -0.02 0.48 0.98; O 0.11 0.32 -1.36; Ga 0.07 2.02 -0.31; In -1.29 -1.18 -2.05; In 2.39 0.59 1.21; Zn -0.25 -2.51 1.21; O 2.78 -0.45 -0.56; Ga -0.16 0.21 2.88; O 1.94 2.20 -0.09; O -1.06 -2.70 -0.58; In 1.85 -0.59 -2.53; O -2.58 1.70 -1.00; O -0.32 -1.61 3.02; O -3.19 -0.94 -0.86", "imaginary_wavenumber_cm⁻¹": 594}, "end": {"hydrogen_is": "a hydroxyl", "hydrogen": [{"nearest_O_Å": 0.968, "next_O_Å": 2.54, "between_those_O_Å": 2.96, "nearest_O's_metals": "Ga at 1.96 Å (4 O), Ga at 2.01 Å (4 O)", "Bader_charge_e": 0.57}]}, "end_over_the_start_eV": {"r²SCAN": 0.67, "HSE06": 0.62, "DD-PBE0": 0.61, "HISS": 0.55, "HSE06, relaxed": 0.62}, "barrier_eV": {"r²SCAN": 1.04, "HSE06": 1.02, "DD-PBE0": 1.03, "HISS": 1.08, "HSE06, relaxed": 1.02}, "barrier's_range_across_methods": {"eV": 0.06, "percent_of_their_mean": 6}, "zero-point_change_eV": -0.11, "rates": {"100 °C": {"prefactor_THz": 210.0, "log10_of_the_rate_per_second": {"r²SCAN": 0.3, "HSE06": 0.5, "DD-PBE0": 0.3, "HISS": -0.3, "HSE06, relaxed": 0.6}, "range_in_decades": 0.9, "H's_rate_over_D's": 3.3}, "250 °C": {"prefactor_THz": 81.0, "log10_of_the_rate_per_second": {"r²SCAN": 3.9, "HSE06": 4.0, "DD-PBE0": 3.9, "HISS": 3.5, "HSE06, relaxed": 4.1}, "range_in_decades": 0.6, "H's_rate_over_D's": 2.4}, "400 °C": {"prefactor_THz": 49.0, "log10_of_the_rate_per_second": {"r²SCAN": 5.9, "HSE06": 6.0, "DD-PBE0": 5.9, "HISS": 5.6, "HSE06, relaxed": 6.1}, "range_in_decades": 0.5, "H's_rate_over_D's": 2.0}}}], "notes": ["The search ended while the defect was still finding lower forms, so few of this one's hops were tried."]}, {"charge": "−1", "start": {"hydrogen_is": "H on metal", "hydrogen": [{"nearest_O_Å": 2.375, "its_metals": "Zn at 1.64 Å (3 O), Ga at 1.68 Å (4 O)", "Bader_charge_e": -0.45}]}, "search": "61 relaxations at neighbouring places, 21 NEBs and 29 saddles", "ionising": "It can give electrons to the conduction band, as it becomes a hydroxyl. In r²SCAN the lowest such way found has its top 0.87 eV over the start. That is only an upper bound, and has no rate, since the band lies well over its true edge at this k-point.", "hops": [{"hop": "H moves among the metals", "saddles_on_the_way": 4, "H_moves_Å": [4.73], "film's_change": {"furthest_move": "O by 0.86 Å", "move_over_0.5_Å": "2 O and 1 Ga", "bonds_broken": "1 Ga–O and 1 Zn–O", "bonds_made": "1 Ga–O and 2 Zn–O"}, "saddle": {"its_unstable_mode_moves_most": "H", "hydrogen": [{"nearest_O_Å": 2.187, "its_metals": "Zn at 1.54 Å (3 O), Ga at 1.83 Å (4 O)", "Bader_charge_e": -0.44}], "atoms_within_3.5_Å_of_the_moving_H_xyz": "H 0.00 0.00 0.00; Zn -0.17 -0.30 -1.50; Ga -0.13 -0.47 1.77; O 1.29 0.71 1.61; Zn -1.96 1.36 0.06; Zn 0.92 2.31 0.51; O -0.85 -2.16 1.12; O -1.76 0.51 1.88; O -2.13 0.34 -1.74; O -0.68 2.69 -0.36; O -0.65 -2.21 -1.89; O 1.23 -0.25 -2.79; Ga -0.37 -3.21 -0.35", "imaginary_wavenumber_cm⁻¹": 122}, "end": {"hydrogen_is": "H on metal", "hydrogen": [{"nearest_O_Å": 2.361, "its_metals": "Zn at 1.65 Å (3 O), Zn at 1.70 Å (4 O), Ga at 2.10 Å (4 O)", "Bader_charge_e": -0.44}]}, "end_over_the_start_eV": {"r²SCAN": 0.29, "HSE06": 0.3, "DD-PBE0": 0.31, "HISS": 0.38, "HSE06, relaxed": 0.31}, "barrier_eV": {"r²SCAN": 0.79, "HSE06": 0.84, "DD-PBE0": 0.85, "HISS": 0.93, "HSE06, relaxed": 0.85}, "barrier's_range_across_methods": {"eV": 0.14, "percent_of_their_mean": 17}, "zero-point_change_eV": -0.04, "rates": {"100 °C": {"prefactor_THz": 6.1, "log10_of_the_rate_per_second": {"r²SCAN": 2.1, "HSE06": 1.5, "DD-PBE0": 1.3, "HISS": 0.2, "HSE06, relaxed": 1.3}, "range_in_decades": 1.9, "H's_rate_over_D's": 1.2}, "250 °C": {"prefactor_THz": 5.5, "log10_of_the_rate_per_second": {"r²SCAN": 5.1, "HSE06": 4.7, "DD-PBE0": 4.6, "HISS": 3.7, "HSE06, relaxed": 4.6}, "range_in_decades": 1.4, "H's_rate_over_D's": 1.1}, "400 °C": {"prefactor_THz": 5.3, "log10_of_the_rate_per_second": {"r²SCAN": 6.8, "HSE06": 6.4, "DD-PBE0": 6.4, "HISS": 5.7, "HSE06, relaxed": 6.4}, "range_in_decades": 1.1, "H's_rate_over_D's": 1.1}}}, {"hop": "H moves among the metals", "saddles_on_the_way": 1, "H_moves_Å": [2.85], "film's_change": {"furthest_move": "Zn by 1.89 Å", "move_over_0.5_Å": "1 Zn and 6 O", "bonds_broken": "2 In–O, 1 Ga–O and 1 Zn–O", "bonds_made": "2 In–O, 1 Ga–O and 3 Zn–O"}, "saddle": {"its_unstable_mode_moves_most": "H", "hydrogen": [{"nearest_O_Å": 2.166, "its_metals": "Zn at 1.59 Å (2 O), In at 2.28 Å (5 O)", "Bader_charge_e": -0.4}], "atoms_within_3.5_Å_of_the_moving_H_xyz": "H 0.00 0.00 0.00; Zn 0.08 0.94 -1.27; O -1.70 -0.84 1.05; In -1.14 -1.76 -0.90; O 2.35 -0.31 -0.31; O -1.21 -0.13 -2.26; Ga -1.92 0.88 1.53; O 1.32 -0.06 2.42; In -0.04 -1.66 2.27; O 1.33 2.31 -1.06; Ga 2.12 -1.60 -1.59; O 0.69 -2.75 -1.39; Ga 2.91 1.41 -0.64; O -0.79 -3.19 0.72; O -1.82 2.65 1.05", "imaginary_wavenumber_cm⁻¹": 347}, "end": {"hydrogen_is": "H on metal", "hydrogen": [{"nearest_O_Å": 2.478, "its_metals": "Ga at 1.64 Å (4 O), Zn at 2.21 Å (4 O), In at 2.22 Å (5 O)", "Bader_charge_e": -0.47}]}, "end_over_the_start_eV": {"r²SCAN": 0.24, "HSE06": 0.31, "DD-PBE0": 0.34, "HISS": 0.5, "HSE06, relaxed": 0.3}, "barrier_eV": {"r²SCAN": 1.38, "HSE06": 1.42, "DD-PBE0": 1.43, "HISS": 1.52, "HSE06, relaxed": 1.42}, "barrier's_range_across_methods": {"eV": 0.14, "percent_of_their_mean": 10}, "zero-point_change_eV": -0.03, "rates": {"100 °C": {"prefactor_THz": 4.9, "log10_of_the_rate_per_second": {"r²SCAN": -6.0, "HSE06": -6.5, "DD-PBE0": -6.7, "HISS": -7.9, "HSE06, relaxed": -6.5}, "range_in_decades": 1.9, "H's_rate_over_D's": 1.6}, "250 °C": {"prefactor_THz": 4.1, "log10_of_the_rate_per_second": {"r²SCAN": -0.7, "HSE06": -1.0, "DD-PBE0": -1.2, "HISS": -2.0, "HSE06, relaxed": -1.1}, "range_in_decades": 1.3, "H's_rate_over_D's": 1.5}, "400 °C": {"prefactor_THz": 3.8, "log10_of_the_rate_per_second": {"r²SCAN": 2.2, "HSE06": 2.0, "DD-PBE0": 1.8, "HISS": 1.2, "HSE06, relaxed": 1.9}, "range_in_decades": 1.0, "H's_rate_over_D's": 1.4}}}], "notes": ["It also shifts to and from a neighbouring place, over less than 0.2 eV and with too low a barrier back to count as a hop."]}], "note_on_the_runs": "A run of rough relaxations has up to four, with the time of all and the steps of the longest.", "run_times": ["rough r²SCAN relaxations of a search, in our DFT code, 22 runs (169 atoms): 98 to 526 s each on 8 vCPUs (AMD EPYC, Intel Xeon).", "rough r²SCAN bands, with their saddles and descents, in our DFT code, 45 runs (169 atoms): 152 to 2,628 s each on 8 vCPUs (AMD EPYC, Intel Xeon).", "a rough r²SCAN saddle and its descents, in our DFT code, 6 runs (169 atoms): 400 to 1,010 s each on 4 vCPUs (AMD EPYC, AMD EPYC 9755, Intel Xeon).", "r²SCAN saddle search and single point, in our DFT code, 6 runs (169 atoms): 253 to 450 s each on 8 vCPUs (AMD EPYC, AMD EPYC 9755, Intel Xeon).", "single points in HSE06, DD-PBE0, HISS, with the search for lower states, in our DFT code, 6 runs (169 atoms): 39 to 46 s each on one H100.", "HSE06 saddle search and single point, in our DFT code, 3 runs (169 atoms): 30 to 37 s each on one H100.", "r²SCAN relaxation and single point, in our DFT code, 5 runs (169 atoms): 190 to 428 s each on 8 vCPUs (AMD EPYC, AMD EPYC 9755, Intel Xeon).", "HSE06 relaxation and single point, in our DFT code, 3 runs (169 atoms): 23 to 24 s each on one H100.", "the whole cell's rough r²SCAN force constants, by finite differences, in our DFT code, 6 runs (169 atoms): 175 to 209 s each on one H100.", "single points in HSE06, DD-PBE0, HISS, with the search for lower states, in our DFT code, 4 runs (169 atoms): 45 to 49 s each on one H200.", "HSE06 saddle search and single point, in our DFT code, 2 runs (169 atoms): 28 to 38 s each on one H200.", "HSE06 relaxation and single point, in our DFT code, 2 runs (169 atoms): 23 s each on one H200.", "the whole cell's rough r²SCAN force constants, by finite differences, in our DFT code, 3 runs (169 atoms): 178 to 228 s each on one H200.", "single points in r²SCAN, HSE06, DD-PBE0, HISS, with the search for lower states, in our DFT code, 3 runs (169 atoms): 41 to 71 s each on one H100."]}